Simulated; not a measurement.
{"formula": "Ba3ZnSb2O9", "space_group": "P6_3/mmc", "property": "lattice thermal conductivity", "of": {"temperature_K": 600}, "method": {"name": "the phonons' Boltzmann equation with three-phonon, four-phonon and isotope scattering, and wave-like tunnelling between branches, on forces from r²SCAN", "program": "The DFT code, phono3py 4.13 and FourPhonon 1.3, with our own scripts for the force constants", "known_error": "In our test of r²SCAN near 300 K on 7 crystals with such strongly damped phonons, it was typically a factor of 1.4 from the measured value, and mostly too low."}, "notes": ["The conductivity is a mean over directions, for the perfect lattice as it is at 0 K, whether or not that survives to this temperature.", "The force constants were fitted to the forces in 44 randomly displaced supercells, with Born charges found by perturbation theory with r²SCAN.", "The strongest bonds set the cubic forces' share, which says little of a loosely held atom.", "The carriers' medians are weighted by the heat that each mode carries, and that of the free path needn't be the product of the other two. These medians follow whichever modes still carry the heat, so more scattering can raise them.", "Branches are counted from the lowest at each wavevector.", "The phonons' mesh has 147 wavevectors, and a listed mode's share of the heat is that of all its equivalent wavevectors together. The modes nearest Γ also stand for the longer waves that the mesh misses, so their shares, and those of the lowest frequencies, depend on the mesh. The four-phonon rates are sampled at random, so the lifetime and share of a mode that is scattered mostly that way can be far off.", "Tunnelling between branches is in the conductivity, and is left out of the shares of the heat and of the medians.", "The grains' walls are taken to scatter every phonon. The values by axis within one grain have the bulk crystal's tunnelling.", "An element's sites are numbered in the order in which the structure lists them.", "Wavevectors q are in the reciprocal axes of the conventional cell.", "The values leave out spin–orbit coupling.", "The remaining notes are on the crystal's structure and ground state.", "The gap in r²SCAN is typically 20 to 30% too narrow, by our tests."], "caution": "Some of these results are doubtful; see the notes after them.", "values": {"conductivity_W_per_m_K": 1.2, "conductivity_by_axis_W_per_m_K": {"a": 1.2, "b": 1.2, "c": 1.3}, "isotopically_pure_conductivity_W_per_m_K": 1.2, "conductivity_in_100_nm_grains_W_per_m_K": 1.2, "conductivity_by_axis_within_one_100_nm_grain_W_per_m_K": {"a": 1.2, "b": 1.2, "c": 1.2}, "frequency_below_which_heat_is_carried_in_100_nm_grains_cm-1": {"50%": 81, "90%": 429}, "percent_of_heat_by_the_lowest_three_branches_in_100_nm_grains": 30, "lattice_thermal_diffusivity_mm2_per_s": 0.45, "isochoric_heat_capacity_MJ_per_m3_K": 2.71, "heat_carriers": {"median_free_path_nm": 1.5, "median_speed_km_per_s": 2.2, "median_lifetime_ps": 0.99, "percent_of_heat_capacity_that_carries_half_the_heat": 2.6}, "frequency_below_which_heat_is_carried_cm-1": {"50%": 80, "90%": 427}, "percent_of_heat_by_frequency_cm-1": {"0 to 100": 60, "100 to 200": 15, "200 to 300": 6, "300 to 400": 8, "400 to 500": 4, "500 to 600": 4, "over 600": 3}, "percent_of_heat_by_branch": {"1": 12, "2": 17, "3": 3, "4": 8, "5": 2, "6": 1, "7 to 90": 58}, "modes_that_carry_the_most_heat": [{"branch": 2, "at": "q = (1/7, 0, 1/3)", "equivalent_wavevectors": 12, "frequency_cm-1": 38, "speed_km_per_s": 2.9, "lifetime_ps": 3.5, "percent_of_heat": 5.7}, {"branch": 7, "at": "q = (1/7, 0, 1/3)", "equivalent_wavevectors": 12, "frequency_cm-1": 59, "speed_km_per_s": 4.6, "lifetime_ps": 1.4, "percent_of_heat": 5.4}, {"branch": 4, "at": "q = (1/7, 0, 0)", "equivalent_wavevectors": 6, "frequency_cm-1": 50, "speed_km_per_s": 5.1, "lifetime_ps": 1.3, "percent_of_heat": 3.7}, {"branch": 2, "at": "q = (1/7, 0, 0)", "equivalent_wavevectors": 6, "frequency_cm-1": 26, "speed_km_per_s": 2.6, "lifetime_ps": 4.5, "percent_of_heat": 3.5}, {"branch": 1, "at": "q = (1/7, 0, 1/3)", "equivalent_wavevectors": 12, "frequency_cm-1": 31, "speed_km_per_s": 2.4, "lifetime_ps": 2.1, "percent_of_heat": 2.5}, {"branch": 1, "at": "q = (1/7, 0, 0)", "equivalent_wavevectors": 6, "frequency_cm-1": 21, "speed_km_per_s": 2.2, "lifetime_ps": 4.1, "percent_of_heat": 2.3}, {"branch": 11, "at": "q = (1/7, 1/7, 1/3)", "equivalent_wavevectors": 12, "frequency_cm-1": 86, "speed_km_per_s": 3.4, "lifetime_ps": 1.2, "percent_of_heat": 2.2}, {"branch": 4, "at": "q = (1/7, 0, 1/3)", "equivalent_wavevectors": 12, "frequency_cm-1": 52, "speed_km_per_s": 2.7, "lifetime_ps": 2.2, "percent_of_heat": 2.1}], "heat_capacity_weighted_anharmonic_linewidth_percent_of_frequency": 8.0, "that_linewidth_without_four_phonon_scattering_percent": 5.1, "cubic_forces_at_classical_thermal_displacements_percent_of_harmonic": 23, "four_phonon_percent_of_heat_carrying_phonons_scattering": 32, "tunnelling_percent_of_conductivity": 46}, "structure": {"cell": {"a": 5.865, "c": 14.493}, "sites": [["Ba", "2b", 0, 0, 0.25], ["Ba", "4f", "1/3", "2/3", 0.088], ["Zn", "2a", 0, 0, 0], ["Sb", "4f", "1/3", "2/3", 0.6516], ["O", "6h", 0.5185, 0.037, 0.25], ["O", "12k", 0.1693, 0.3386, 0.5841]], "relaxed_in": "r²SCAN", "starting_structure": "a measured one from the Crystallography Open Database"}, "ground_state": {"method": "r²SCAN", "program": "dft", "energy_above_hull_meV_per_atom": 0, "magnetic_order": "none"}, "notes_on_the_results": {"notes": ["The conductivity would be 36% higher without four-phonon scattering, and unchanged in the relaxation-time approximation.", "Our own correction for the longest sound waves, which phono3py's mesh samples poorly, gives 6% of the conductivity.", "Tunnelling isn't calculated again for the mean values without four-phonon scattering, with one isotope of each element and in grains, but is held at 0.55 W/(m K).", "By the fitted force constants, the lowest optical mode at Γ is 40 cm⁻¹, with 60% of its kinetic energy on O (56% on O2), 23% on Sb and 17% on Ba (17% on Ba2); and the lowest mode of the waves that double the cell, at A, is 28 cm⁻¹, moving the atoms mostly perpendicular to c, with 49% of its kinetic energy on Ba (34% on Ba2 and 15% on Ba1), 26% on Sb and 17% on O (12% on O2). Under 40 cm⁻¹ the fit can be off by tens of cm⁻¹, and can hide a weak instability.", "At 600 K its phonons are strongly damped. Heat then also shifts their frequencies, which is left out, and can change the value by a third or more.", "A separate calculation of its harmonic spectrum, by frozen waves, found no imaginary mode at its own wavevectors."]}, "run_times": {"this_property": ["Drawing of randomly displaced supercells: 2 s on 4 vCPUs (AMD EPYC).", "r²SCAN single point, 48 runs: from 11 s (90 atoms, 3 k-points) to 64 s (150 atoms, 6 k-points) on 16 vCPUs, summing to 19 min.", "r²SCAN DFPT permittivity and Born charges with their ground state (30 atoms, 32 k-points, further k-points of its own for the field's response): 29 s on 16 vCPUs (AMD EPYC).", "phono3py and FourPhonon, phonon Boltzmann transport with three-phonon scattering and randomly sampled four-phonon processes, after a fit of force constants to given forces (30 atoms, 147 three-phonon q-points): 3.5 min on 16 vCPUs (AMD EPYC).", "Together these used 6.3 vCPU-hours."]}}